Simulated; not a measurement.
{"conductor": "NiAl (CsCl type)", "grain_boundary": "asymmetric 52.2° boundary (5 -11 3)/(-5 -9 7) (Σ31)", "series": ["Asymmetric high-angle grain boundaries in NiAl (CsCl type)", "The asymmetric 52.2° boundary (5 -11 3)/(-5 -9 7) (Σ31) in cubic conductors"], "method_of_the_energies": "Plane-wave PAW DFT in our DFT code, at 0 K, without vibrations or spin–orbit coupling. The periodic cell has 266 atoms, and two boundaries about 16 Å apart, which an inversion makes alike. r²SCAN relaxed its atoms (to 0.015 eV/Å, on a coarser mesh, and without the program's test for saddles) and its third vector. The energies are single points on a mesh of 22 k-points in the whole zone, in a single layer along the normal, with a Gaussian smearing of 0.15 eV extrapolated to none, and with the search for lower electronic states on. Those in PBEsol and RPBE are on r²SCAN's structures, scaled evenly to each method's own bulk volume. The plane waves fade out smoothly around 480 eV in r²SCAN, 450 eV in PBEsol and 450 eV in RPBE. The boundary's energy is the excess over the perfect crystal, on the same k-points in the plane, so that much of their error cancels.", "method_of_the_resistance": "Landauer transmission at zero bias between two semi-infinite perfect crystals, from plane-wave PAW DFT in our DFT code, in r²SCAN, PBEsol and LAK (the meta-GGA of Lebeda, Aschebrock and Kümmel), all on one structure. The junction's potential comes from a slab of 394 atoms, with about 15 Å or more of each crystal, k-points that span 38 Å or more, a Gaussian smearing of 0.1 eV and no search for lower electronic states. Each crystal's potential comes from a bulk run of its own. The plane waves fade out smoothly around 480 eV in r²SCAN, 360 eV in PBEsol and 570 eV in LAK. The conductance per area, G, is averaged over the electrons' energies at 300 K, with the atoms at rest, and is summed over 58 inequivalent k-points in r²SCAN, on a fixed mesh of 14×8. With G₁ and G₂ the perfect crystals' ballistic conductances, the specific resistance is 1/G − (1/G₁ + 1/G₂)/2, a formula that takes the arriving electrons' directions to be randomised. 1 fΩ m² is 10⁻¹⁵ Ω m². The junction is one boundary of the periodic cell, cut midway to the next on each side, and not relaxed again. The program's second, refined self-consistent run was left out.", "structure_found_by": "Learned potentials only proposed the structures. 4 independent searches, and one more from their best, made 14,687 trials on the learned NEP89 and PET-MAD-XS, many with annealing, that varied the grains' slide and the boundary's number of atoms, and exchanged unlike atoms, at the crystal's own composition. The learned PET-MAD ranked the best, and another learned potential annealed the lowest again. r²SCAN relaxed 14 candidates, and this is the lowest that ended soundly, as the relaxation's mesh ranked them. No larger repeat was tried, and the search kept the boundary to a layer about 10 Å thick.", "tests": "These tests began from our usual meshes, which have a single layer of k-points along the normal. We tested one randomly drawn high-angle boundary in each of nine conductors, in r²SCAN. Grains about 1.7 times as thick changed the energy by at most 3%. Outside MoSi2, they changed the resistance by 4% in Cu and by under 2% in the rest. In six, 18 Å of each crystal in place of 11, and a finer sum over k-points, each changed the resistance by under 1%. MoSi2's changed by 7% with a longer slab and by 2% with a finer sum. Searches twice as long, from other seeds, changed the energy by at most 1.9% for eight boundaries in elemental metals and eight in compounds, but two of their resistances by 5 and 9%. For one boundary each in CoAl, RhAl, IrAl, NiSi and NiSi2, 22 Å of each crystal in place of 15 changed the resistance by at most 0.4%, though a crystal's potential had strayed by up to 0.5 eV. On 15 ordered grain boundaries in 11 conductors, 25 Å of each crystal in the slab changed the resistance by at most 0.5%. As a second code, SIESTA with TBtrans repeated 21 of our smaller general boundaries and faults in PBEsol, on the same structures and by the same formula. Of those, 9 had guests, and all were drawn at random. Our DFT code's whole resistance differed from SIESTA's by a median 0.9%, and by at most 19%.", "lab_check": "We found no usable measurement of the resistance of a boundary or fault in such a compound. On elemental metals' clean boundaries this method missed its lab check, as in earlier studies, since real polycrystals resisted up to several times as much. These energies haven't been compared with measurements.", "geometry": {"chosen": "At random, from the boundaries with unlike planes on the two sides that fit a small periodic cell, are turned by over 15° and lie over 10° from a symmetric one, leaving out those near Σ3 to Σ11. It stands for a general boundary, but isn't a draw from a real film's.", "lower grain": {"plane": "(5 -11 3)", "along_x": "[-1 -1 -2]"}, "upper grain": {"plane": "(-5 -9 7)", "along_x": "[-1 -1 -2]"}, "disorientation_deg": 52.2, "that_smallest_equivalent_rotation's_axis_from_the_boundary's_normal_deg": 90, "sigma": 31, "largest_strain_of_either_grain_in_the_plane_percent": 0.0, "r²SCAN_lattice_constants_A": [2.864, 2.864, 2.864]}, "doubts": ["Some of these results are doubtful; see the notes after them."], "energy_J_m2": {"r²SCAN": 1.28, "PBEsol": 1.19, "RPBE": 1.05}, "resistance": {"r²SCAN": {"specific_resistance_fOhm_m2": 0.685, "conductance_per_fOhm_m2": 0.6095, "perfect_crystal's_ballistic_conductance_per_fOhm_m2": {"lower grain": 1.03, "upper grain": 1.07}, "percent_of_channels_reflected": {"lower grain": 40.6, "upper grain": 42.9}, "percent_that_must_reflect_for_want_of_a_channel_at_the_same_wavevector_of_this_cell": {"lower grain": 5.0, "upper grain": 9.0}, "change_in_the_resistance_on_every_other_k_point_percent": 0.6}, "PBEsol": {"specific_resistance_fOhm_m2": 0.653, "conductance_per_fOhm_m2": 0.6228, "perfect_crystal's_ballistic_conductance_per_fOhm_m2": {"lower grain": 1.03, "upper grain": 1.07}, "percent_of_channels_reflected": {"lower grain": 39.5, "upper grain": 41.9}, "percent_that_must_reflect_for_want_of_a_channel_at_the_same_wavevector_of_this_cell": {"lower grain": 5.0, "upper grain": 9.0}, "change_in_the_resistance_on_every_other_k_point_percent": 0.8}, "LAK": {"specific_resistance_fOhm_m2": 0.731, "conductance_per_fOhm_m2": 0.592, "perfect_crystal's_ballistic_conductance_per_fOhm_m2": {"lower grain": 1.02, "upper grain": 1.07}, "percent_of_channels_reflected": {"lower grain": 42.2, "upper grain": 44.4}, "percent_that_must_reflect_for_want_of_a_channel_at_the_same_wavevector_of_this_cell": {"lower grain": 5.0, "upper grain": 9.0}, "change_in_the_resistance_on_every_other_k_point_percent": 0.3}}, "its_range_across_methods_as_percent_of_their_mean": 11.3, "resistivity_that_one_such_boundary_across_a_line_every_10_nm_would_add_uOhm_cm": {"r²SCAN": 6.85, "PBEsol": 6.53, "LAK": 7.31}, "resistance_over_that_of_a_wall_that_scatters_every_electron_at_random": {"r²SCAN": 0.72, "PBEsol": 0.69, "LAK": 0.76}, "copper_by_the_same_methods": {"of": "the same boundary", "specific_resistance_fOhm_m2": {"r²SCAN": 0.193, "PBEsol": 0.193, "LAK": 0.199}, "this_one's_over_that": {"r²SCAN": 3.5, "PBEsol": 3.4, "LAK": 3.7}}, "another_form_of_this_boundary": {"about": "In r²SCAN, the highest form on which one of the searches ended, as the relaxation's mesh ranked them.", "energy_J_m2": 1.29, "specific_resistance_fOhm_m2": 0.623}, "the_boundary": {"about": "In r²SCAN, against the perfect crystal with as many atoms. An atom is disturbed if its dozen or so nearest neighbours lie, as a root mean square, over 0.25 Å from their places on either side, where one of the wrong element counts as missing.", "repeat's_area_A2": 102.1, "excess_volume_A3_per_A2": 0.34, "disturbed_atoms_per_nm2": 51.9, "thickness_of_their_layer_A": 8.7, "change_in_pairs_within_2.67_A_per_nm2": {"Al–Al": 5.9, "Al–Ni": -33.3, "Ni–Ni": 15.7}, "shortest_distances_A": {"Al–Al": {"here": 2.56, "in_the_bulk": 2.86}, "Al–Ni": {"here": 2.3, "in_the_bulk": 2.48}, "Ni–Ni": {"here": 2.44, "in_the_bulk": 2.86}}, "roomiest_hole's_distance_to_its_atoms_A": {"here": 2.12, "in_the_bulk": 1.6}}, "structure": {"repeat_in_the_plane_A": [[7.0148, 0.0, 0.0], [1.1691, 14.5555, 0.0]], "lower_crystal": {"fills_the_heights_below_A": -0.058, "vectors_A": [[7.0148, 0.0, 0.0], [1.1691, 14.5555, 0.0], [-3.5074, -5.3527, 0.23]], "atoms_A": [["Ni", 0.0, 0.0, 0.0], ["Al", -2.338, 0.751, -0.345]]}, "atoms_between_A": [["Ni", 0.0, 0.0, 0.0], ["Al", 5.824, 4.61, 0.148], ["Ni", 4.68, 9.186, 0.225], ["Al", 3.52, 13.803, 0.333], ["Ni", 1.15, 3.871, 0.46], ["Al", 7.02, 8.442, 0.579], ["Ni", 5.863, 13.036, 0.685], ["Al", 3.49, 3.114, 0.83], ["Ni", 2.352, 7.704, 0.888], ["Al", 1.183, 12.292, 1.013], ["Ni", 5.829, 2.349, 1.167], ["Al", 4.673, 6.943, 1.298], ["Ni", 3.522, 11.529, 1.349], ["Al", 1.165, 1.612, 1.502], ["Ni", 7.031, 6.191, 1.625], ["Al", 5.858, 10.785, 1.709], ["Ni", 3.498, 0.853, 1.85], ["Al", 2.356, 5.456, 1.957], ["Ni", 1.194, 10.037, 2.053], ["Al", 5.84, 0.097, 2.173], ["Ni", 4.66, 4.686, 2.38], ["Al", 3.519, 9.278, 2.415], ["Ni", 2.336, 13.899, 2.489], ["Al", 7.003, 3.939, 2.652], ["Ni", 5.872, 8.538, 2.781], ["Al", 4.672, 13.139, 2.846], ["Ni", 2.335, 3.209, 3.038], ["Al", 1.196, 7.797, 3.104], ["Ni", 7.022, 12.408, 3.193], ["Al", 4.656, 2.434, 3.353], ["Al", 2.348, 11.644, 3.532], ["Ni", 3.516, 7.022, 3.539], ["Ni", 6.992, 1.703, 3.672], ["Al", 5.867, 6.292, 3.801], ["Ni", 4.692, 10.893, 3.886], ["Al", 2.314, 0.923, 4.014], ["Ni", 1.176, 5.54, 4.076], ["Al", 7.031, 10.152, 4.236], ["Ni", 4.655, 0.176, 4.352], ["Ni", 2.323, 9.412, 4.603], ["Al", 3.437, 4.77, 4.623], ["Al", 1.17, 14.003, 4.681], ["Ni", 5.806, 4.015, 4.857], ["Al", 4.667, 8.685, 4.931], ["Ni", 3.505, 13.209, 5.029], ["Al", 1.145, 3.275, 5.188], ["Ni", 7.039, 7.923, 5.288], ["Al", 5.874, 12.498, 5.366], ["Ni", 3.484, 2.457, 5.541], ["Ni", 1.185, 11.748, 5.678], ["Al", 2.376, 7.164, 5.72], ["Al", 5.79, 1.726, 5.876], ["Ni", 4.745, 6.321, 5.919], ["Al", 3.564, 11.01, 6.082], ["Ni", 1.145, 1.054, 6.2], ["Al", 7.189, 5.552, 6.248], ["Ni", 6.001, 10.352, 6.434], ["Al", 3.512, 0.209, 6.542], ["Ni", 6.993, 14.046, 6.869], ["Al", 1.361, 9.648, 6.953], ["Al", 4.593, 4.044, 7.12], ["Al", 2.314, 13.369, 7.162], ["Al", 5.632, 8.053, 7.249], ["Ni", 6.849, 3.3, 7.337], ["Ni", 2.79, 5.526, 7.518], ["Ni", 4.865, 12.485, 7.582], ["Al", 2.278, 2.631, 7.674], ["Ni", 0.886, 7.325, 7.696], ["Ni", 4.18, 9.946, 8.13], ["Ni", 4.599, 1.769, 8.147], ["Ni", 5.906, 5.76, 8.168], ["Ni", 7.559, 11.981, 8.216], ["Al", 6.975, 1.068, 8.358], ["Al", 3.058, 7.873, 8.432], ["Ni", 2.562, 0.061, 8.707], ["Al", 6.45, 9.984, 8.872], ["Al", 0.965, 4.743, 8.883], ["Al", 2.998, 11.897, 9.143], ["Al", 6.171, 13.974, 9.24], ["Ni", 1.823, 9.769, 9.454], ["Ni", 5.304, 7.867, 9.513], ["Al", 4.073, 5.771, 9.622], ["Ni", 3.04, 3.653, 9.736], ["Al", 5.555, 3.385, 9.881], ["Ni", 5.302, 11.81, 10.008], ["Al", 0.677, 7.666, 10.053], ["Ni", 1.664, 13.88, 10.088], ["Al", 1.764, 1.642, 10.196], ["Al", 4.13, 9.705, 10.508], ["Ni", 6.474, 5.635, 10.542], ["Al", 7.663, 11.691, 10.681], ["Ni", 4.102, 1.378, 10.699], ["Ni", 3.042, 7.588, 10.957], ["Al", 4.051, 13.752, 11.061], ["Al", 1.881, 5.457, 11.258], ["Ni", 6.522, 9.537, 11.267], ["Ni", 0.6, 3.404, 11.315], ["Al", 6.448, 1.141, 11.442], ["Ni", 2.971, 11.58, 11.586], ["Ni", 6.438, 13.582, 11.76], ["Al", 5.36, 7.395, 11.796], ["Ni", 4.211, 5.196, 11.928], ["Al", 1.833, 9.396, 12.027], ["Al", 2.974, 3.117, 12.155], ["Al", 5.315, 11.386, 12.389], ["Ni", 0.729, 7.233, 12.471], ["Ni", 1.753, 0.988, 12.477], ["Al", 1.74, 13.377, 12.67], ["Ni", 5.344, 2.927, 12.672], ["Al", 6.541, 5.079, 12.824], ["Ni", 4.156, 9.199, 12.92], ["Al", 4.118, 0.799, 13.129], ["Ni", 7.652, 11.196, 13.163], ["Al", 3.059, 7.005, 13.305], ["Ni", 4.087, 13.201, 13.524], ["Ni", 1.871, 4.848, 13.609], ["Al", 6.543, 9.018, 13.692], ["Al", 0.607, 2.754, 13.711], ["Ni", 6.436, 0.605, 13.915], ["Al", 2.969, 11.019, 14.017], ["Ni", 5.414, 6.834, 14.13], ["Al", 4.219, 4.676, 14.309], ["Al", 6.438, 13.013, 14.318], ["Ni", 1.877, 8.814, 14.497], ["Ni", 2.942, 2.569, 14.583], ["Al", 1.754, 0.407, 14.8], ["Ni", 5.319, 10.825, 14.809], ["Al", 0.739, 6.658, 14.891], ["Ni", 1.737, 12.803, 15.146], ["Ni", 6.574, 4.512, 15.185], ["Al", 5.308, 2.378, 15.237], ["Al", 4.222, 8.628, 15.313], ["Al", 7.678, 10.63, 15.634], ["Ni", 3.074, 6.447, 15.713]], "upper_crystal": {"fills_the_heights_above_A": 15.691, "vectors_A": [[-7.0148, 0.0, 0.0], [-1.1691, -14.5555, 0.0], [1.1691, -6.2917, 0.23]], "atoms_A": [["Ni", 3.002, 10.443, 16.439], ["Al", 0.664, 10.63, 15.634]]}}, "notes_on_the_results": {"doubts": ["Atoms in the middle between the two boundaries lie up to 0.2 Å from the crystal's sites, so the junction is strained where it meets the perfect crystals, and a longer cell may give other values.", "In r²SCAN another form, within 0.02 J/m² of this one, resists 9% less.", "In r²SCAN and PBEsol: a crystal's potential in the slab strays from its bulk's by over 0.15 eV somewhere, so the slab may be too short."]}, "run_times": ["r²SCAN relaxation of the bulk, in our DFT code (2 atoms): 6 s on 16 vCPUs (AMD EPYC).", "search for the boundary's low forms, on the learned potentials NEP89, PET-MAD-XS and PET-MAD, 5 runs: 6,446 to 6,508 s each on 32 vCPUs (AMD EPYC).", "anneals by molecular dynamics, and relaxations with a learned potential, and not DFT, 3 runs (260 to 266 atoms): 339 to 678 s each on one shared H100.", "r²SCAN relaxation of a form of the boundary, in our DFT code, 14 runs (254 to 274 atoms): 166 to 400 s each on 16 vCPUs (AMD EPYC, AMD EPYC 9755, Intel Xeon, Intel Xeon 6975P-C).", "r²SCAN single points of the grains' perfect crystals, in our DFT code, 2 runs (2 atoms): 12 to 60 s each on 16 vCPUs (AMD EPYC 9755, Intel Xeon).", "r²SCAN single point of the bicrystal, in our DFT code (266 atoms): 109 s on one H100.", "PBEsol relaxation of the bulk, in our DFT code (2 atoms): 6 s on 16 vCPUs (AMD EPYC).", "PBEsol single point of the bicrystal, in our DFT code (266 atoms): 1,977 s on 32 vCPUs (Intel Xeon).", "PBEsol single points of the grains' perfect crystals, in our DFT code (2 atoms): 33 s on 16 vCPUs (AMD EPYC).", "RPBE relaxation of the bulk, in our DFT code (2 atoms): 6 s on 16 vCPUs (AMD EPYC).", "RPBE single point of the bicrystal, in our DFT code (266 atoms): 797 s on 32 vCPUs (AMD EPYC 9755).", "RPBE single points of the grains' perfect crystals, in our DFT code (2 atoms): 66 s on 16 vCPUs (Intel Xeon 6975P-C).", "r²SCAN transmission in our DFT code, 2 runs (391 to 394 atoms): 213 to 275 s each on one H100.", "PBEsol transmission in our DFT code (394 atoms): 193 s on one H100.", "LAK transmission in our DFT code (394 atoms): 320 s on one H100.", "r²SCAN single point of the bicrystal, in our DFT code (260 atoms): 3,270 s on 32 vCPUs (Intel Xeon)."]}